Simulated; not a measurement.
{"formula": "CsHoCdTe3", "space_group": "Cmcm", "property": "point defect", "of": {"defect": "Zr on Ho's site"}, "method": {"name": "HSE06 supercell at one k-point, with the atoms held where r²SCAN+rVV10 left them after a search in PBEsol, and corrected for its size", "program": "VASP 6.6.1, with our DFT code for the band gap and the permittivities, and pydefect 0.10.1 for the correction"}, "notes": ["Charges from +1 to −1 were calculated, in a supercell of 48 atoms whose images lie 10.7 Å apart. There, at one mean-value k-point, away from Γ, VASP relaxed eleven defect structures with PBEsol, and then, with r²SCAN+rVV10, the best at each charge that the defect held. A relaxation stops, often at its first step in the second functional, once it is predicted to gain under 4 meV more in the first or 8 meV in the second, and that gain is counted. One that runs out of steps may have up to 50 meV left. The size correction (after Kumagai and Oba) uses a static permittivity of 7.3 to 14.3 by axis.", "Where Zr has a partly filled d or f shell, its levels are less sure, since its structures and spins come from semilocal functionals, and a hybrid too can misplace such a shell.", "Each charge's spin was chosen at a k-point that splits degenerate levels, and in PBEsol unless another came close there, so a higher one may be the true one. Only the nearest neighbours are listed, so longer bonds may be left out.", "The remaining notes are on the crystal's structure and ground state.", "Ho is calculated as trivalent, with its 4f electrons held in the core, so their moment and levels are left out. Its PAW file is pslibrary's, regenerated with an added f projector that was set by agreement with VASP.", "The gap in r²SCAN+rVV10 is typically 20 to 30% too narrow, by our tests.", "With spin–orbit coupling a gap in r²SCAN+rVV10 is usually too narrow, so it needn't be nearer the real one than the gap without.", "The ground state's values with spin–orbit coupling are our DFT code's without it, plus the changes that VASP finds in r²SCAN, since our DFT code can't add it with our PAW files that hold 4f electrons in the core."], "caution": "The crystal's structure or ground state is in some doubt; see the notes after the results.", "values": {"host_band_gap_eV": 2.19, "stable_charges": [1, 0, -1], "transition_levels": [{"charges": "+1/0", "above_valence_band_eV": 1.14, "below_conduction_band_eV": 1.06}, {"charges": "0/-1", "above_valence_band_eV": 2.01, "below_conduction_band_eV": 0.19}]}, "structure": {"cell": {"a": 4.476, "b": 16.729, "c": 11.731}, "sites": [["Cs", "4c", 0, 0.2512, 0.25], ["Ho", "4a", 0, 0, 0], ["Cd", "4c", 0, 0.5414, 0.25], ["Te", "4c", 0, 0.936, 0.25], ["Te", "8f", 0, 0.3758, 0.5442]], "relaxed_in": "r²SCAN+rVV10", "starting_structure": "a measured one from the Crystallography Open Database"}, "ground_state": {"method": "r²SCAN+rVV10", "program": "our DFT code", "energy_above_hull_meV_per_atom": 0, "magnetic_order_without_4f_moments": "none"}, "notes_on_the_results": {"notes": ["VASP then ran HSE06 on three of the defect's structures and on the perfect cell, with the atoms held. Those are the states that were stable in r²SCAN or might become so, with any other spin that lay lowest in PBEsol but that neither of the two could hold, and the hybrid hasn't tested any other charge. The valence-band top is the perfect cell's highest level, moved by r²SCAN's step from its k-point to the true top, and the gap of 2.2 eV is HSE06's by our DFT code. These values leave out spin–orbit coupling, which narrows the ground state's gap by 0.25 eV. The 4f electrons of Ho are held in the core, so any band edge, level or trapping that they would bring is left out.", "As the Fermi level rises through the gap, the defect's charge goes from +1 to 0, then −1. (+1/0) lies 1.14 eV above the valence-band top and 1.06 eV below the conduction-band bottom. (0/−1) lies 2.01 eV above the valence-band top and 0.19 eV below the conduction-band bottom.", "Counting from the valence-band top, the study from r²SCAN+rVV10's energies, in the same gap, has (+1/0) at 1.15 eV; (0/−1) at 1.91 eV.", "At a charge of +1, it has 6 Te at 2.96 to 3.03 Å and 4 Cd at 3.75 to 3.77 Å, where Ho had 6 Te at 3.11 Å and 4 Cd at 3.75 Å. At a charge of 0, with one unpaired electron and 91% of the atoms' spin on one Zr, it has 6 Te at 3.05 Å and 4 Cd at 3.74 Å, where Ho had 6 Te at 3.11 Å and 4 Cd at 3.75 Å. At a charge of −1, with two unpaired electrons and 82% of the atoms' spin on one Zr, it has 6 Te at 3.08 to 3.11 Å and 4 Cd at 3.72 Å, where Ho had 6 Te at 3.11 Å and 4 Cd at 3.75 Å.", "The remaining notes are on the crystal's structure and ground state.", "The ground state's band edges weren't searched for again with spin–orbit coupling, so its gap with that may be too wide."], "on_the_method": {"known_error": "Twenty donors' levels were 0.13 eV from measured ones on average, but the eight deeper than 0.1 eV were 0.3 off and the worst 1.2."}}, "run_times": {"this_property": ["Our DFT code, r²SCAN single point, 2 runs (12 atoms): 14 s (24 k-points) and 29 s (120 k-points) on 4 vCPUs (Intel Xeon).", "Our DFT code, r²SCAN single point with band energies (12 atoms, 24 k-points, bands at 48 k-points): 6 s on 16 vCPUs (AMD EPYC).", "Our DFT code, r²SCAN single point with band energies, 2 runs (12 atoms): 20 s (24 k-points, bands at 8 k-points) and 31 s (81 k-points, bands at 4 k-points) on 4 vCPUs (Intel Xeon).", "Our DFT code, HSE06 single point with band energies (12 atoms, 24 k-points, bands at 1 k-point): 2.5 min on 16 vCPUs (AMD EPYC).", "Our DFT code, r²SCAN DFPT Γ-point phonons, permittivity and Born charges with their ground state (12 atoms, 48 k-points, 256-point k-mesh for the field's response in a reduced basis): 9.7 min on 16 vCPUs (AMD EPYC).", "pydefect, finite-size charge corrections, 13 runs: 2 to 4 s each on 4 vCPUs (AMD EPYC), summing to 30 s.", "Its runs, timed or not, include those on the perfect crystal, and the semilocal search for the defect's structures."]}}